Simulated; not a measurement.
{"material": "amorphous SiO₂/largely crystalline HfO₂ with an oxide layer of 50% Hg and 50% Zr", "family": "dipole layers between amorphous silica and largely crystalline hafnia", "design": {"dopant": "Zr", "codopant": "Hg", "share": 50}, "added_cations_1e14_per_cm2": {"Hg": 3.63, "Zr": 3.63}, "method": "Learned potentials made this structure. NEP89 quenched the two films, and PET-MAD relaxed them, and then, with every mass set to 25 u, melted the middle of the stack at 5000 K, held it at 3200 K for 4.5 ps, cooled it to 1400 K in 9 ps and then to 100 K, and relaxed it. r²SCAN at 500 eV (PAW, Γ point, dipole correction) then relaxed it for up to 12 steps, towards 0.12 eV/Å. Atoms tagged 0 stayed where the potentials put them, and those tagged 2 moved as one body. The undoped stacks' and crystalline oxides' values were calculated beforehand in the DFT code, with the same PAW files. A threshold shift is the vacuum step of a blank, which is the same stack with a layer of HfO₂, less this stack's.", "check_against_measurements": "This method missed its check: for six elements, differences between mean shifts were 0.32 V off, where 0.25 was allowed and predicting no change gives 0.44. That supports a large change's direction, and not its size. The other quantities are unchecked. No measured shift was compared for Hg. No measured shift was compared for Zr.", "limits": "There is no silicon channel, gate metal or fixed charge, and the layer was put at the interface by hand. The potentials have no explicit long-range electrostatics. PET-MAD's energies favour large dipoles more than r²SCAN's do, so it probably exaggerates differences between layers. The slab's free faces can set its gap. The melt's height is fixed by an assumed volume for each oxide, which the added thickness mostly repeats.", "note": "This is one small glass. Its step scatters from glass to glass by 0.6 to 1.2 V, depending on the layer, so only the mean of many is a prediction. A state's shares are as the DFT code divides it among the atoms, and another division would give other shares.", "zero_of_the_shifts": "The blank only adds HfO₂ to HfO₂, which should shift nothing, yet its vacuum step lies 0.26 ± 0.05 V from that of the stack with no layer, for an unknown cause. So the zero of these shifts is unsure by about that much, and those from the blank were mostly more negative than the measured ones.", "r2SCAN": {"vacuum_step_hafnia_less_silica_eV": -1.023, "slab_gap_eV": 1.448, "highest_filled_state_shares": {"O": 0.9, "Si": 0.0, "Hf": 0.04, "Hg": 0.06, "Zr": 0.0}, "lowest_empty_state_shares": {"O": 0.42, "Si": 0.0, "Hf": 0.02, "Hg": 0.53, "Zr": 0.03}, "threshold_shift_V": 0.055, "largest_force_left_eV_per_angstrom": 0.643, "dopants": {"Hg": {"effective_coordination_number": 2.35, "oxygen_bond_angstrom": 2.074, "share_of_its_oxygens_on_Si": 0.1, "share_of_its_oxygens_on_Hf": 0.6}, "Zr": {"effective_coordination_number": 4.25, "oxygen_bond_angstrom": 2.02, "share_of_its_oxygens_on_Si": 0.29, "share_of_its_oxygens_on_Hf": 0.47}}, "Si_O_Si_bridges": 45, "oxygens_on_one_Si": 6, "O_O_bonds": 0}, "structure_from_the_learned_potentials": {"cell_angstrom": [10.5, 10.5, 29.0], "elements": "O O O Si O O Si O O Si Si Si O O Si Si O Si O Si O Si Si Si O O Si O Si O O O Si Si O O Si O O Si O O Si O O O O O O O O O O Si O Si Si O O Si O O O O O O O O Si O O O O Hf Hf O O O O O O O O Hf Hf O O Hf O O O Hf O O O O Hf Hf O O O O Hf O Hf O O O Hf O Hf Hf O O O O O Hf Hf Hf O O O Hf Hf O O Hf O Hf O O O Hf O Hf O O O O Hf O Hf O Hg Zr O O Zr Hg O O O Zr Zr O O O O O Hg O O Hg", "tags": "01101111001111000100001000001101110101111011110100001100111001111000101021211221222121121211111111222211122221221211122112212211122222112112221111111111111111111111", "positions_angstrom": [[9.99, 1.163, 5.261], [6.243, 1.322, 10.601], [4.081, 9.093, 13.062], [6.334, 0.602, 7.051], [10.089, 8.446, 9.255], [7.32, 5.168, 12.304], [8.108, 3.883, 11.736], [10.423, 6.65, 13.166], [8.33, 4.993, 7.754], [7.31, 4.896, 9.018], [0.44, 1.648, 9.061], [4.573, 8.977, 9.638], [8.214, 9.919, 10.778], [0.582, 2.775, 10.202], [10.016, 8.405, 7.642], [2.273, 7.023, 6.871], [2.165, 5.665, 5.973], [6.856, 6.54, 11.561], [5.89, 4.426, 8.337], [10.462, 2.546, 6.05], [2.137, 4.033, 8.043], [7.879, 7.685, 5.828], [3.476, 3.59, 11.149], [8.198, 4.75, 6.137], [9.816, 9.944, 7.141], [5.176, 10.099, 6.499], [4.969, 8.501, 6.721], [7.59, 0.715, 6.033], [5.897, 2.061, 12.022], [6.993, 6.231, 9.929], [8.616, 7.689, 7.266], [4.878, 3.352, 11.922], [0.545, 3.061, 11.805], [9.752, 9.651, 10.353], [2.608, 6.528, 8.396], [7.882, 3.815, 10.101], [9.007, 10.452, 5.816], [2.106, 3.636, 12.081], [3.439, 4.925, 10.247], [6.876, 10.437, 10.056], [2.952, 0.388, 11.502], [3.49, 7.952, 6.277], [3.955, 7.76, 12.125], [7.926, 7.656, 11.981], [9.914, 0.587, 9.651], [5.147, 0.975, 12.961], [8.546, 9.016, 5.064], [0.446, 1.924, 12.919], [6.987, 0.029, 8.416], [0.841, 7.789, 6.92], [8.214, 6.169, 5.294], [1.482, 3.083, 5.69], [3.53, 8.198, 10.582], [3.682, 0.194, 12.976], [6.249, 7.796, 5.983], [5.566, 3.624, 6.938], [2.203, 5.219, 9.229], [5.33, 6.907, 12.048], [1.803, 0.796, 8.978], [2.477, 4.132, 6.458], [10.492, 2.224, 7.633], [8.801, 9.694, 15.252], [5.891, 9.228, 10.515], [4.084, 10.435, 9.164], [2.613, 6.976, 12.547], [5.664, 2.043, 7.251], [4.088, 3.887, 6.31], [4.992, 8.235, 8.31], [3.07, 0.885, 9.965], [6.736, 4.058, 5.89], [0.95, 5.69, 10.151], [9.41, 3.754, 5.707], [3.583, 0.35, 21.922], [8.917, 0.228, 19.827], [2.17, 5.607, 22.407], [2.413, 2.13, 20.218], [2.358, 7.465, 18.507], [8.791, 2.109, 23.886], [8.793, 9.104, 23.888], [10.198, 2.067, 19.732], [1.055, 0.358, 22.122], [6.306, 3.859, 22.122], [0.733, 9.108, 23.934], [6.539, 5.549, 18.347], [10.087, 0.357, 23.514], [2.411, 3.83, 18.285], [2.449, 5.551, 20.221], [2.171, 9.107, 22.407], [0.168, 9.097, 11.548], [8.792, 5.609, 23.889], [2.881, 3.328, 15.378], [9.107, 3.875, 19.829], [5.068, 5.472, 20.079], [2.404, 9.232, 20.36], [7.416, 7.359, 18.426], [7.758, 0.592, 18.105], [3.837, 3.846, 19.814], [6.334, 2.098, 18.632], [8.834, 7.352, 21.929], [3.541, 9.105, 23.88], [8.835, 0.353, 21.931], [0.732, 2.108, 23.935], [1.091, 9.053, 18.83], [1.874, 5.764, 16.577], [1.14, 5.743, 18.566], [6.307, 0.36, 22.121], [3.582, 3.854, 21.924], [1.054, 3.857, 22.119], [4.834, 7.357, 23.508], [5.115, 3.738, 17.978], [7.423, 9.108, 22.414], [2.169, 2.108, 22.406], [7.721, 9.158, 20.315], [5.98, 2.108, 23.935], [4.967, 2.134, 20.112], [10.427, 3.886, 15.027], [7.665, 2.023, 20.295], [4.834, 0.356, 23.507], [10.087, 3.857, 23.513], [3.815, 0.285, 19.732], [5.069, 0.63, 18.104], [1.056, 7.357, 22.121], [6.308, 7.359, 22.123], [1.22, 2.112, 18.439], [4.834, 3.857, 23.508], [5.981, 5.607, 23.936], [7.715, 5.544, 20.211], [9.109, 0.598, 16.517], [4.822, 8.983, 19.641], [7.421, 2.108, 22.413], [3.54, 2.106, 23.877], [3.541, 5.609, 23.878], [0.734, 5.606, 23.933], [10.087, 7.356, 23.513], [10.21, 9.07, 20.256], [8.901, 7.389, 19.785], [3.584, 7.353, 21.922], [2.245, 0.326, 18.358], [8.152, 2.247, 16.016], [8.832, 3.856, 21.931], [7.422, 5.608, 22.415], [5.981, 9.11, 23.935], [3.96, 7.2, 19.71], [10.156, 10.394, 18.136], [0.906, 6.095, 14.826], [1.385, 2.272, 14.707], [9.702, 3.976, 12.003], [10.304, 4.046, 17.988], [8.924, 4.017, 16.355], [5.495, 7.51, 15.656], [7.512, 5.4, 16.49], [0.482, 1.593, 16.425], [10.208, 5.585, 20.044], [0.866, 7.16, 11.592], [3.706, 4.783, 16.438], [7.363, 2.618, 12.469], [3.49, 2.422, 10.025], [4.697, 6.382, 17.835], [4.491, 5.757, 15.005], [2.718, 0.751, 14.112], [6.121, 9.191, 17.558], [10.358, 7.394, 18.271], [7.725, 3.71, 18.362], [8.34, 8.642, 13.643]]}, "structure_after_r2SCAN": {"cell_angstrom": [10.5, 10.5, 29.0], "elements": "O O O Si O O Si O O Si Si Si O O Si Si O Si O Si O Si Si Si O O Si O Si O O O Si Si O O Si O O Si O O Si O O O O O O O O O O Si O Si Si O O Si O O O O O O O O Si O O O O Hf Hf O O O O O O O O Hf Hf O O Hf O O O Hf O O O O Hf Hf O O O O Hf O Hf O O O Hf O Hf Hf O O O O O Hf Hf Hf O O O Hf Hf O O Hf O Hf O O O Hf O Hf O O O O Hf O Hf O Hg Zr O O Zr Hg O O O Zr Zr O O O O O Hg O O Hg", "tags": "01101111001111000100001000001101110101111011110100001100111001111000101021211221222121121211111111222211122221221211122112212211122222112112221111111111111111111111", "positions_angstrom": [[9.99, 1.163, 5.261], [6.279, 1.328, 10.582], [4.324, 8.988, 12.974], [6.334, 0.602, 7.051], [10.119, 8.456, 9.256], [7.451, 5.164, 12.292], [8.176, 3.838, 11.711], [10.588, 6.57, 13.169], [8.33, 4.993, 7.754], [7.31, 4.896, 9.018], [0.493, 1.644, 9.038], [4.6, 8.976, 9.632], [8.244, 9.932, 10.76], [0.667, 2.814, 10.137], [10.016, 8.405, 7.642], [2.273, 7.023, 6.871], [2.165, 5.665, 5.973], [6.923, 6.489, 11.507], [5.89, 4.426, 8.337], [10.462, 2.546, 6.05], [2.137, 4.033, 8.043], [7.879, 7.685, 5.828], [3.527, 3.569, 11.137], [8.198, 4.75, 6.137], [9.816, 9.944, 7.141], [5.176, 10.099, 6.499], [4.969, 8.501, 6.721], [7.59, 0.715, 6.033], [5.952, 2.051, 12.006], [7.023, 6.234, 9.893], [8.616, 7.689, 7.266], [4.93, 3.335, 11.909], [0.61, 2.966, 11.751], [9.783, 9.646, 10.365], [2.608, 6.528, 8.396], [7.905, 3.813, 10.093], [9.007, 10.452, 5.816], [2.17, 3.549, 12.106], [3.447, 4.911, 10.253], [6.899, 10.434, 10.046], [3.104, 0.316, 11.45], [3.49, 7.952, 6.277], [4.059, 7.669, 12.077], [7.981, 7.634, 11.871], [10.004, 0.592, 9.705], [5.248, 0.945, 12.953], [8.546, 9.016, 5.064], [0.597, 1.706, 12.727], [6.987, 0.029, 8.416], [0.841, 7.789, 6.92], [8.214, 6.169, 5.294], [1.482, 3.083, 5.69], [3.574, 8.148, 10.563], [3.866, 0.05, 12.891], [6.249, 7.796, 5.983], [5.566, 3.624, 6.938], [2.216, 5.209, 9.221], [5.399, 6.776, 11.986], [1.859, 0.796, 8.95], [2.477, 4.132, 6.458], [10.492, 2.224, 7.633], [9.374, 9.044, 15.239], [5.912, 9.23, 10.518], [4.136, 10.426, 9.114], [2.708, 6.929, 12.54], [5.664, 2.043, 7.251], [4.088, 3.887, 6.31], [4.992, 8.235, 8.31], [3.137, 0.874, 9.924], [6.736, 4.058, 5.89], [0.977, 5.685, 10.164], [9.41, 3.754, 5.707], [4.073, -0.247, 21.609], [9.482, -0.299, 19.551], [2.66, 5.01, 22.094], [2.903, 1.533, 19.905], [2.848, 6.876, 18.219], [9.281, 1.511, 23.573], [9.283, 8.507, 23.575], [10.696, 1.559, 19.453], [1.545, -0.24, 21.808], [6.796, 3.261, 21.809], [1.223, 8.511, 23.62], [6.93, 4.906, 18.188], [10.577, -0.241, 23.201], [2.877, 3.233, 17.925], [2.94, 4.932, 19.892], [2.661, 8.51, 22.094], [0.164, 9.056, 11.583], [9.282, 5.011, 23.576], [3.403, 3.016, 14.95], [9.594, 3.332, 19.528], [5.545, 4.836, 19.781], [2.865, 8.672, 20.035], [7.901, 6.766, 18.046], [8.392, 0.096, 17.811], [4.266, 3.21, 19.494], [6.866, 1.488, 18.3], [9.324, 6.754, 21.616], [4.031, 8.508, 23.567], [9.325, -0.245, 21.618], [1.223, 1.511, 23.622], [1.631, 8.487, 18.489], [2.303, 5.265, 16.276], [1.598, 5.159, 18.279], [6.797, -0.238, 21.808], [4.072, 3.257, 21.611], [1.544, 3.26, 21.806], [5.324, 6.76, 23.196], [5.594, 3.195, 17.651], [7.913, 8.511, 22.101], [2.659, 1.511, 22.093], [8.236, 8.597, 19.944], [6.471, 1.51, 23.622], [5.428, 1.492, 19.687], [10.841, 3.655, 14.765], [8.133, 1.441, 19.967], [5.324, -0.241, 23.194], [10.577, 3.259, 23.2], [4.345, -0.357, 19.462], [5.776, -0.196, 17.819], [1.546, 6.759, 21.808], [6.798, 6.761, 21.81], [1.728, 1.442, 18.151], [5.324, 3.26, 23.195], [6.471, 5.01, 23.623], [8.193, 4.998, 19.88], [9.69, 0.135, 16.256], [5.306, 8.347, 19.53], [7.911, 1.511, 22.1], [4.03, 1.508, 23.564], [4.032, 5.011, 23.565], [1.224, 5.009, 23.62], [10.577, 6.759, 23.2], [10.711, 8.502, 19.882], [9.435, 6.836, 19.484], [4.074, 6.756, 21.609], [2.878, -0.261, 18.01], [8.684, 1.712, 15.665], [9.322, 3.258, 21.618], [7.912, 5.011, 22.102], [6.471, 8.512, 23.622], [4.417, 6.584, 19.44], [10.849, 10.04, 17.874], [1.259, 5.922, 14.69], [1.741, 2.095, 14.41], [9.763, 3.853, 12.01], [10.716, 3.596, 17.708], [9.406, 3.49, 16.078], [6.769, 6.398, 15.202], [7.952, 4.873, 16.174], [0.948, 1.302, 16.139], [10.695, 5.053, 19.784], [0.962, 7.161, 11.564], [4.151, 4.342, 16.135], [7.41, 2.606, 12.466], [3.54, 2.41, 10.011], [5.264, 5.93, 17.554], [4.965, 5.421, 14.747], [2.844, 0.424, 14.041], [6.798, 8.476, 17.687], [10.842, 6.838, 17.944], [8.182, 3.142, 18.046], [8.625, 8.262, 13.612]]}, "run_times": ["melt and quench of 2 cells with the learned potential PET-MAD, 64 runs (164 atoms): 2,432 to 6,068 s each on 4 vCPUs (AMD EPYC, Intel Xeon).", "r²SCAN relaxation, 117 runs (164 atoms): 139 to 2,108 s each on 16 vCPUs (AMD EPYC, Intel Xeon).", "HSE06 single point, 2 runs (164 atoms): 415 to 482 s each on 16 vCPUs (AMD EPYC)."]}